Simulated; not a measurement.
{"formula": "BaPbO3", "space_group": "Pm-3m", "property": "electric field gradients and quadrupole couplings", "method": {"name": "r²SCAN", "program": "dft", "known_error": "In our tests on 74 crystals, 83 quadrupole couplings of various elements lay typically 10% from the measured ones, and within 25% four times in five, though small ones can be far off."}, "notes": ["The gradients are for atoms at rest. Vzz is the tensor's principal value of largest size. A coupling is the size of eQVzz/h, for the isotope's tabulated quadrupole moment Q (Stone, IAEA, INDC(NDS)-0833, 2021).", "Spin–orbit coupling is left out, which can move the gradients at and beside Pb. In our tests it moved some heavy elements' by next to nothing, and Bi's in Bi₂Se₃ by over half."], "values": {"sites": {"Ba": {"Vzz_1e21_V_per_m2": 0.0}, "Pb": {"Vzz_1e21_V_per_m2": 0.0}, "O": {"Vzz_1e21_V_per_m2": 13.0, "asymmetry": 0.0, "Vzz_axis": "along ⟨100⟩ (towards a neighbouring Pb)", "isotope": "17O", "quadrupole_coupling_size_MHz": 8.06, "highest_NQR_line_MHz": 2.42}}}, "structure": {"cell": {"a": 4.292}, "sites": [["Ba", "1a", 0, 0, 0], ["Pb", "1b", 0.5, 0.5, 0.5], ["O", "3c", 0, 0.5, 0.5]], "relaxed_in": "r²SCAN", "starting_structure": "a calculated one from the Materials Project"}, "ground_state": {"method": "r²SCAN", "program": "dft", "energy_above_hull_meV_per_atom": 19, "magnetic_order": "none"}, "notes_on_the_results": {"notes": ["Among the atoms of O, Vzz lies along 3 different directions.", "By Löwdin's projections, O's p orbital along the axis of Vzz holds 1.44 electrons, and the two across it 1.78 each on average. These counts move charge from anions to cations, so they compare only between sites with like neighbours, and to about 0.03 electron. In our tests such counts followed large changes of a gradient, but not always those of about 10%.", "The remaining notes are on the crystal's structure and ground state.", "The crystal lies 19 meV per atom above another structure of this formula, a measured one (COD 1528128) in space group Imma."]}, "run_times": {"this_property": ["r²SCAN single point with electric field gradients, 2 runs (5 atoms): 7 s (2,916 k-points) and 11 s (5,324 k-points) on 4 vCPUs (AMD EPYC).", "r²SCAN single point (5 atoms, 1,024 k-points): 7 s on 4 vCPUs (AMD EPYC).", "Together these used 1.7 vCPU-minutes."]}}